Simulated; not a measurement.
{"series": "on several surfaces: B(NMe₂)₃ binds at X–H and loses NMe₂ as HNMe₂", "what_changes": "the surface", "about": "These values are gathered from the members' own records, and the series may have further members that aren't given here. A pair of members is compared in the methods that have both. The methods disagree on it if two put it in opposite orders, each by more than any stated margin, and it's otherwise too close to tell if one is within that margin. Signs are counted likewise. A percentage is null where the mean size is within the margin. Agreement between methods doesn't show that they're right.", "quantities": [{"quantity": "the barrier from the lowest earlier minimum on the surface to the saddle, in eV", "methods_and_checks": [{"for": ["Si(100)-(2×1), with one H on each dimer atom"], "about": "Plane-wave PAW DFT on slabs in VASP 6.6.1, with no zero-point terms. A learned potential proposed the structures, r²SCAN+rVV10 converged them, and any other method is a single point on those. This sort of step hasn't been checked against measurements. Where 17 of our saddles' energies from the gas were set against experiments, mostly for small molecules on silicon and metals, r²SCAN+rVV10 was off by 0.38 eV on average (70% of their mean size), and too low in 16. On the same structures the error was 0.30 eV (55%) in rev-vdW-DF2, 0.28 eV (51%) in RPBE. These checks, and any counts of repeated searches, are from calculations in our DFT code, another code. On our DFT code's structures for 81 cases, VASP's barriers and energies differed from that code's by a mean 0.016 eV in r²SCAN+rVV10 (1.4% of their mean size), by 0.009 eV or less in HSE06-D3(BJ) and RPBE (under 1%), and by 0.031 eV in rev-vdW-DF2 (3%). In the 38 quickest of 64 cases that were repeated whole, r²SCAN+rVV10's values differed by a median 0.013 eV (1%). But three of those searches ended with another path or site, and had values up to fourfold, or 1.5 eV, apart. RPBE has no dispersion term, so can put a state that dispersion binds, as it does a large adsorbed molecule, far too high. The methods' agreement is therefore also counted without it. A value “on a cluster” is a hybrid's on the slab, corrected to the named method on a cluster that is cut from it, and so isn't independent of that hybrid's."}, {"for": ["hydroxylated α-Al₂O₃(0001), with 15.3 bridging OH per nm²"], "about": "Plane-wave PAW DFT on slabs in VASP 6.6.1, with no zero-point terms. A learned potential proposed the structures, r²SCAN+rVV10 converged them, and any other method is a single point on those. This sort of step missed our check against measurements. Against 4 measured apparent activation energies, of silanes with silica's OH and of water with Al–CH₃, with zero-point terms added, r²SCAN+rVV10 was off by 0.27 eV on average (31% of their mean size), and too low in 2. On the same structures the error was 0.26 eV (30%) in HSE06-D3(BJ), 0.28 eV (33%) in rev-vdW-DF2, 0.48 eV (56%) in RPBE. Of 5 differences over 0.3 eV between those cases, r²SCAN+rVV10 had the right sign in 3, and was off by 0.45 eV (55%) on average. One reference was measured in supercritical CO₂, and one is our slope through two measured rates. No barrier of a metal precursor, or on a nitride, was checked. As a rough test of energies, one molecule's ligand exchanges in r²SCAN+rVV10 released this share of a whole cycle's measured heat, which includes the film's condensation: 72% for Al₂O₃. These checks, and any counts of repeated searches, are from calculations in our DFT code, another code. On our DFT code's structures for 81 cases, VASP's barriers and energies differed from that code's by a mean 0.016 eV in r²SCAN+rVV10 (1.4% of their mean size), by 0.009 eV or less in HSE06-D3(BJ) and RPBE (under 1%), and by 0.031 eV in rev-vdW-DF2 (3%). In the 38 quickest of 64 cases that were repeated whole, r²SCAN+rVV10's values differed by a median 0.013 eV (1%). But three of those searches ended with another path or site, and had values up to fourfold, or 1.5 eV, apart. RPBE has no dispersion term, so can put a state that dispersion binds, as it does a large adsorbed molecule, far too high. The methods' agreement is therefore also counted without it."}, {"for": ["α-cristobalite SiO₂(101) with 4.9 single silanols per nm²", "β-Si₃N₄(0001) with 6.0 NH₂ and 6.0 NH per nm²"], "about": "Plane-wave PAW DFT on slabs in VASP 6.6.1, with no zero-point terms. A learned potential proposed the structures, r²SCAN+rVV10 converged them, and any other method is a single point on those. This sort of step missed our check against measurements. Against 4 measured apparent activation energies, of silanes with silica's OH and of water with Al–CH₃, with zero-point terms added, r²SCAN+rVV10 was off by 0.27 eV on average (31% of their mean size), and too low in 2. On the same structures the error was 0.26 eV (30%) in HSE06-D3(BJ), 0.28 eV (33%) in rev-vdW-DF2, 0.48 eV (56%) in RPBE. Of 5 differences over 0.3 eV between those cases, r²SCAN+rVV10 had the right sign in 3, and was off by 0.45 eV (55%) on average. One reference was measured in supercritical CO₂, and one is our slope through two measured rates. No barrier of a metal precursor, or on a nitride, was checked. As a rough test of energies, one molecule's ligand exchanges in r²SCAN+rVV10 released this share of a whole cycle's measured heat, which includes the film's condensation: 72% for Al₂O₃. These checks, and any counts of repeated searches, are from calculations in our DFT code, another code. On our DFT code's structures for 81 cases, VASP's barriers and energies differed from that code's by a mean 0.016 eV in r²SCAN+rVV10 (1.4% of their mean size), by 0.009 eV or less in HSE06-D3(BJ) and RPBE (under 1%), and by 0.031 eV in rev-vdW-DF2 (3%). In the 38 quickest of 64 cases that were repeated whole, r²SCAN+rVV10's values differed by a median 0.013 eV (1%). But three of those searches ended with another path or site, and had values up to fourfold, or 1.5 eV, apart. RPBE has no dispersion term, so can put a state that dispersion binds, as it does a large adsorbed molecule, far too high. The methods' agreement is therefore also counted without it. A value “on a cluster” is a hybrid's on the slab, corrected to the named method on a cluster that is cut from it, and so isn't independent of that hybrid's."}], "members": [{"member": "Si(100)-(2×1), with one H on each dimer atom", "note": "Its own record lists a doubt.", "r²SCAN+rVV10": 1.28, "HSE06-D3(BJ)": 1.19, "rev-vdW-DF2": 1.23, "RPBE": 1.7, "ωB97M-V on a cluster": 1.36}, {"member": "hydroxylated α-Al₂O₃(0001), with 15.3 bridging OH per nm²", "r²SCAN+rVV10": 1.9, "HSE06-D3(BJ)": 2.01, "rev-vdW-DF2": 1.8, "RPBE": 2.54}, {"member": "α-cristobalite SiO₂(101) with 4.9 single silanols per nm²", "note": "Its own record lists a doubt.", "r²SCAN+rVV10": 0.5, "HSE06-D3(BJ)": 0.61, "rev-vdW-DF2": 0.47, "RPBE": 0.72, "ωB97M-V on a cluster": 0.5}, {"member": "β-Si₃N₄(0001) with 6.0 NH₂ and 6.0 NH per nm²", "r²SCAN+rVV10": 2.13, "HSE06-D3(BJ)": 2.12, "rev-vdW-DF2": 2.1, "RPBE": 2.66, "ωB97M-V on a cluster": 2.18}], "agreement": {"margin": 0.03, "all methods but RPBE and ωB97M-V on a cluster": {"on_each_member's_sign": {"agree": 4, "disagree": 0}, "on_each_pair's_order": {"agree": 6, "disagree": 0}}, "all methods": {"on_each_member's_sign": {"agree": 4, "disagree": 0}, "on_each_pair's_order": {"agree": 6, "disagree": 0}}, "HSE06-D3(BJ) against r²SCAN+rVV10": {"on_each_member's_sign": {"agree": 4, "disagree": 0}, "on_each_pair's_order": {"agree": 6, "disagree": 0}, "mean_difference": 0.03, "mean_absolute_difference_as_percent_of_the_mean_size": 5.5, "mean_absolute_difference_in_changes_between_members_as_percent_of_their_mean_size": 13.1}, "rev-vdW-DF2 against r²SCAN+rVV10": {"on_each_member's_sign": {"agree": 4, "disagree": 0}, "on_each_pair's_order": {"agree": 6, "disagree": 0}, "mean_difference": -0.0525, "mean_absolute_difference_as_percent_of_the_mean_size": 3.6, "mean_absolute_difference_in_changes_between_members_as_percent_of_their_mean_size": 4.2}, "RPBE against r²SCAN+rVV10": {"on_each_member's_sign": {"agree": 4, "disagree": 0}, "on_each_pair's_order": {"agree": 6, "disagree": 0}, "mean_difference": 0.453, "mean_absolute_difference_as_percent_of_the_mean_size": 31.2, "mean_absolute_difference_in_changes_between_members_as_percent_of_their_mean_size": 24.9}, "ωB97M-V on a cluster against r²SCAN+rVV10": {"on_each_member's_sign": {"agree": 3, "disagree": 0}, "on_each_pair's_order": {"agree": 3, "disagree": 0}, "mean_difference": 0.0433, "mean_absolute_difference_as_percent_of_the_mean_size": 3.3, "mean_absolute_difference_in_changes_between_members_as_percent_of_their_mean_size": 4.9}}}, {"quantity": "the largest rise on the whole way from the reactants to the products, any desorption included, in eV", "methods_and_checks": [{"for": ["Si(100)-(2×1), with one H on each dimer atom"], "about": "Plane-wave PAW DFT on slabs in VASP 6.6.1, with no zero-point terms. A learned potential proposed the structures, r²SCAN+rVV10 converged them, and any other method is a single point on those. This sort of step hasn't been checked against measurements. Where 17 of our saddles' energies from the gas were set against experiments, mostly for small molecules on silicon and metals, r²SCAN+rVV10 was off by 0.38 eV on average (70% of their mean size), and too low in 16. On the same structures the error was 0.30 eV (55%) in rev-vdW-DF2, 0.28 eV (51%) in RPBE. These checks, and any counts of repeated searches, are from calculations in our DFT code, another code. On our DFT code's structures for 81 cases, VASP's barriers and energies differed from that code's by a mean 0.016 eV in r²SCAN+rVV10 (1.4% of their mean size), by 0.009 eV or less in HSE06-D3(BJ) and RPBE (under 1%), and by 0.031 eV in rev-vdW-DF2 (3%). In the 38 quickest of 64 cases that were repeated whole, r²SCAN+rVV10's values differed by a median 0.013 eV (1%). But three of those searches ended with another path or site, and had values up to fourfold, or 1.5 eV, apart. RPBE has no dispersion term, so can put a state that dispersion binds, as it does a large adsorbed molecule, far too high. The methods' agreement is therefore also counted without it. A value “on a cluster” is a hybrid's on the slab, corrected to the named method on a cluster that is cut from it, and so isn't independent of that hybrid's."}, {"for": ["hydroxylated α-Al₂O₃(0001), with 15.3 bridging OH per nm²"], "about": "Plane-wave PAW DFT on slabs in VASP 6.6.1, with no zero-point terms. A learned potential proposed the structures, r²SCAN+rVV10 converged them, and any other method is a single point on those. This sort of step missed our check against measurements. Against 4 measured apparent activation energies, of silanes with silica's OH and of water with Al–CH₃, with zero-point terms added, r²SCAN+rVV10 was off by 0.27 eV on average (31% of their mean size), and too low in 2. On the same structures the error was 0.26 eV (30%) in HSE06-D3(BJ), 0.28 eV (33%) in rev-vdW-DF2, 0.48 eV (56%) in RPBE. Of 5 differences over 0.3 eV between those cases, r²SCAN+rVV10 had the right sign in 3, and was off by 0.45 eV (55%) on average. One reference was measured in supercritical CO₂, and one is our slope through two measured rates. No barrier of a metal precursor, or on a nitride, was checked. As a rough test of energies, one molecule's ligand exchanges in r²SCAN+rVV10 released this share of a whole cycle's measured heat, which includes the film's condensation: 72% for Al₂O₃. These checks, and any counts of repeated searches, are from calculations in our DFT code, another code. On our DFT code's structures for 81 cases, VASP's barriers and energies differed from that code's by a mean 0.016 eV in r²SCAN+rVV10 (1.4% of their mean size), by 0.009 eV or less in HSE06-D3(BJ) and RPBE (under 1%), and by 0.031 eV in rev-vdW-DF2 (3%). In the 38 quickest of 64 cases that were repeated whole, r²SCAN+rVV10's values differed by a median 0.013 eV (1%). But three of those searches ended with another path or site, and had values up to fourfold, or 1.5 eV, apart. RPBE has no dispersion term, so can put a state that dispersion binds, as it does a large adsorbed molecule, far too high. The methods' agreement is therefore also counted without it."}, {"for": ["α-cristobalite SiO₂(101) with 4.9 single silanols per nm²", "β-Si₃N₄(0001) with 6.0 NH₂ and 6.0 NH per nm²"], "about": "Plane-wave PAW DFT on slabs in VASP 6.6.1, with no zero-point terms. A learned potential proposed the structures, r²SCAN+rVV10 converged them, and any other method is a single point on those. This sort of step missed our check against measurements. Against 4 measured apparent activation energies, of silanes with silica's OH and of water with Al–CH₃, with zero-point terms added, r²SCAN+rVV10 was off by 0.27 eV on average (31% of their mean size), and too low in 2. On the same structures the error was 0.26 eV (30%) in HSE06-D3(BJ), 0.28 eV (33%) in rev-vdW-DF2, 0.48 eV (56%) in RPBE. Of 5 differences over 0.3 eV between those cases, r²SCAN+rVV10 had the right sign in 3, and was off by 0.45 eV (55%) on average. One reference was measured in supercritical CO₂, and one is our slope through two measured rates. No barrier of a metal precursor, or on a nitride, was checked. As a rough test of energies, one molecule's ligand exchanges in r²SCAN+rVV10 released this share of a whole cycle's measured heat, which includes the film's condensation: 72% for Al₂O₃. These checks, and any counts of repeated searches, are from calculations in our DFT code, another code. On our DFT code's structures for 81 cases, VASP's barriers and energies differed from that code's by a mean 0.016 eV in r²SCAN+rVV10 (1.4% of their mean size), by 0.009 eV or less in HSE06-D3(BJ) and RPBE (under 1%), and by 0.031 eV in rev-vdW-DF2 (3%). In the 38 quickest of 64 cases that were repeated whole, r²SCAN+rVV10's values differed by a median 0.013 eV (1%). But three of those searches ended with another path or site, and had values up to fourfold, or 1.5 eV, apart. RPBE has no dispersion term, so can put a state that dispersion binds, as it does a large adsorbed molecule, far too high. The methods' agreement is therefore also counted without it. A value “on a cluster” is a hybrid's on the slab, corrected to the named method on a cluster that is cut from it, and so isn't independent of that hybrid's."}], "members": [{"member": "Si(100)-(2×1), with one H on each dimer atom", "note": "Its own record lists a doubt.", "r²SCAN+rVV10": 1.28, "HSE06-D3(BJ)": 1.19, "rev-vdW-DF2": 1.23, "RPBE": 2.24, "ωB97M-V on a cluster": 1.36}, {"member": "hydroxylated α-Al₂O₃(0001), with 15.3 bridging OH per nm²", "r²SCAN+rVV10": 1.9, "HSE06-D3(BJ)": 2.01, "rev-vdW-DF2": 1.8, "RPBE": 3.19}, {"member": "α-cristobalite SiO₂(101) with 4.9 single silanols per nm²", "note": "Its own record lists a doubt.", "r²SCAN+rVV10": 0.5, "HSE06-D3(BJ)": 0.61, "rev-vdW-DF2": 0.47, "RPBE": 1.09, "ωB97M-V on a cluster": 0.5}, {"member": "β-Si₃N₄(0001) with 6.0 NH₂ and 6.0 NH per nm²", "r²SCAN+rVV10": 2.13, "HSE06-D3(BJ)": 2.12, "rev-vdW-DF2": 2.1, "RPBE": 3.13, "ωB97M-V on a cluster": 2.18}], "agreement": {"margin": 0.03, "all methods but RPBE and ωB97M-V on a cluster": {"on_each_member's_sign": {"agree": 4, "disagree": 0}, "on_each_pair's_order": {"agree": 6, "disagree": 0}}, "all methods": {"on_each_member's_sign": {"agree": 4, "disagree": 0}, "on_each_pair's_order": {"agree": 5, "disagree": 1}}, "HSE06-D3(BJ) against r²SCAN+rVV10": {"on_each_member's_sign": {"agree": 4, "disagree": 0}, "on_each_pair's_order": {"agree": 6, "disagree": 0}, "mean_difference": 0.03, "mean_absolute_difference_as_percent_of_the_mean_size": 5.5, "mean_absolute_difference_in_changes_between_members_as_percent_of_their_mean_size": 13.1}, "rev-vdW-DF2 against r²SCAN+rVV10": {"on_each_member's_sign": {"agree": 4, "disagree": 0}, "on_each_pair's_order": {"agree": 6, "disagree": 0}, "mean_difference": -0.0525, "mean_absolute_difference_as_percent_of_the_mean_size": 3.6, "mean_absolute_difference_in_changes_between_members_as_percent_of_their_mean_size": 4.2}, "RPBE against r²SCAN+rVV10": {"on_each_member's_sign": {"agree": 4, "disagree": 0}, "on_each_pair's_order": {"agree": 5, "disagree": 1}, "mean_difference": 0.96, "mean_absolute_difference_as_percent_of_the_mean_size": 66.1, "mean_absolute_difference_in_changes_between_members_as_percent_of_their_mean_size": 38.8}, "ωB97M-V on a cluster against r²SCAN+rVV10": {"on_each_member's_sign": {"agree": 3, "disagree": 0}, "on_each_pair's_order": {"agree": 3, "disagree": 0}, "mean_difference": 0.0433, "mean_absolute_difference_as_percent_of_the_mean_size": 3.3, "mean_absolute_difference_in_changes_between_members_as_percent_of_their_mean_size": 4.9}}}, {"quantity": "the saddle's energy from the gas, in eV", "methods_and_checks": [{"for": ["Si(100)-(2×1), with one H on each dimer atom"], "about": "Plane-wave PAW DFT on slabs in VASP 6.6.1, with no zero-point terms. A learned potential proposed the structures, r²SCAN+rVV10 converged them, and any other method is a single point on those. This sort of step hasn't been checked against measurements. Where 17 of our saddles' energies from the gas were set against experiments, mostly for small molecules on silicon and metals, r²SCAN+rVV10 was off by 0.38 eV on average (70% of their mean size), and too low in 16. On the same structures the error was 0.30 eV (55%) in rev-vdW-DF2, 0.28 eV (51%) in RPBE. These checks, and any counts of repeated searches, are from calculations in our DFT code, another code. On our DFT code's structures for 81 cases, VASP's barriers and energies differed from that code's by a mean 0.016 eV in r²SCAN+rVV10 (1.4% of their mean size), by 0.009 eV or less in HSE06-D3(BJ) and RPBE (under 1%), and by 0.031 eV in rev-vdW-DF2 (3%). In the 38 quickest of 64 cases that were repeated whole, r²SCAN+rVV10's values differed by a median 0.013 eV (1%). But three of those searches ended with another path or site, and had values up to fourfold, or 1.5 eV, apart. RPBE has no dispersion term, so can put a state that dispersion binds, as it does a large adsorbed molecule, far too high. The methods' agreement is therefore also counted without it. A value “on a cluster” is a hybrid's on the slab, corrected to the named method on a cluster that is cut from it, and so isn't independent of that hybrid's."}, {"for": ["hydroxylated α-Al₂O₃(0001), with 15.3 bridging OH per nm²"], "about": "Plane-wave PAW DFT on slabs in VASP 6.6.1, with no zero-point terms. A learned potential proposed the structures, r²SCAN+rVV10 converged them, and any other method is a single point on those. This sort of step missed our check against measurements. Against 4 measured apparent activation energies, of silanes with silica's OH and of water with Al–CH₃, with zero-point terms added, r²SCAN+rVV10 was off by 0.27 eV on average (31% of their mean size), and too low in 2. On the same structures the error was 0.26 eV (30%) in HSE06-D3(BJ), 0.28 eV (33%) in rev-vdW-DF2, 0.48 eV (56%) in RPBE. Of 5 differences over 0.3 eV between those cases, r²SCAN+rVV10 had the right sign in 3, and was off by 0.45 eV (55%) on average. One reference was measured in supercritical CO₂, and one is our slope through two measured rates. No barrier of a metal precursor, or on a nitride, was checked. As a rough test of energies, one molecule's ligand exchanges in r²SCAN+rVV10 released this share of a whole cycle's measured heat, which includes the film's condensation: 72% for Al₂O₃. These checks, and any counts of repeated searches, are from calculations in our DFT code, another code. On our DFT code's structures for 81 cases, VASP's barriers and energies differed from that code's by a mean 0.016 eV in r²SCAN+rVV10 (1.4% of their mean size), by 0.009 eV or less in HSE06-D3(BJ) and RPBE (under 1%), and by 0.031 eV in rev-vdW-DF2 (3%). In the 38 quickest of 64 cases that were repeated whole, r²SCAN+rVV10's values differed by a median 0.013 eV (1%). But three of those searches ended with another path or site, and had values up to fourfold, or 1.5 eV, apart. RPBE has no dispersion term, so can put a state that dispersion binds, as it does a large adsorbed molecule, far too high. The methods' agreement is therefore also counted without it."}, {"for": ["α-cristobalite SiO₂(101) with 4.9 single silanols per nm²", "β-Si₃N₄(0001) with 6.0 NH₂ and 6.0 NH per nm²"], "about": "Plane-wave PAW DFT on slabs in VASP 6.6.1, with no zero-point terms. A learned potential proposed the structures, r²SCAN+rVV10 converged them, and any other method is a single point on those. This sort of step missed our check against measurements. Against 4 measured apparent activation energies, of silanes with silica's OH and of water with Al–CH₃, with zero-point terms added, r²SCAN+rVV10 was off by 0.27 eV on average (31% of their mean size), and too low in 2. On the same structures the error was 0.26 eV (30%) in HSE06-D3(BJ), 0.28 eV (33%) in rev-vdW-DF2, 0.48 eV (56%) in RPBE. Of 5 differences over 0.3 eV between those cases, r²SCAN+rVV10 had the right sign in 3, and was off by 0.45 eV (55%) on average. One reference was measured in supercritical CO₂, and one is our slope through two measured rates. No barrier of a metal precursor, or on a nitride, was checked. As a rough test of energies, one molecule's ligand exchanges in r²SCAN+rVV10 released this share of a whole cycle's measured heat, which includes the film's condensation: 72% for Al₂O₃. These checks, and any counts of repeated searches, are from calculations in our DFT code, another code. On our DFT code's structures for 81 cases, VASP's barriers and energies differed from that code's by a mean 0.016 eV in r²SCAN+rVV10 (1.4% of their mean size), by 0.009 eV or less in HSE06-D3(BJ) and RPBE (under 1%), and by 0.031 eV in rev-vdW-DF2 (3%). In the 38 quickest of 64 cases that were repeated whole, r²SCAN+rVV10's values differed by a median 0.013 eV (1%). But three of those searches ended with another path or site, and had values up to fourfold, or 1.5 eV, apart. RPBE has no dispersion term, so can put a state that dispersion binds, as it does a large adsorbed molecule, far too high. The methods' agreement is therefore also counted without it. A value “on a cluster” is a hybrid's on the slab, corrected to the named method on a cluster that is cut from it, and so isn't independent of that hybrid's."}], "members": [{"member": "Si(100)-(2×1), with one H on each dimer atom", "note": "Its own record lists a doubt.", "r²SCAN+rVV10": 0.75, "HSE06-D3(BJ)": 0.58, "rev-vdW-DF2": 0.68, "RPBE": 2.1, "ωB97M-V on a cluster": 0.77}, {"member": "hydroxylated α-Al₂O₃(0001), with 15.3 bridging OH per nm²", "r²SCAN+rVV10": 1.08, "HSE06-D3(BJ)": 1.15, "rev-vdW-DF2": 1.11, "RPBE": 3.19}, {"member": "α-cristobalite SiO₂(101) with 4.9 single silanols per nm²", "note": "Its own record lists a doubt.", "r²SCAN+rVV10": -0.33, "HSE06-D3(BJ)": -0.2, "rev-vdW-DF2": -0.29, "RPBE": 1.09, "ωB97M-V on a cluster": -0.3}, {"member": "β-Si₃N₄(0001) with 6.0 NH₂ and 6.0 NH per nm²", "r²SCAN+rVV10": 1.33, "HSE06-D3(BJ)": 1.34, "rev-vdW-DF2": 1.4, "RPBE": 3.13, "ωB97M-V on a cluster": 1.39}], "agreement": {"margin": 0.03, "all methods but RPBE and ωB97M-V on a cluster": {"on_each_member's_sign": {"agree": 4, "disagree": 0}, "on_each_pair's_order": {"agree": 6, "disagree": 0}}, "all methods": {"on_each_member's_sign": {"agree": 3, "disagree": 1}, "on_each_pair's_order": {"agree": 5, "disagree": 1}}, "HSE06-D3(BJ) against r²SCAN+rVV10": {"on_each_member's_sign": {"agree": 4, "disagree": 0}, "on_each_pair's_order": {"agree": 6, "disagree": 0}, "mean_difference": 0.01, "mean_absolute_difference_as_percent_of_the_mean_size": 10.9, "mean_absolute_difference_in_changes_between_members_as_percent_of_their_mean_size": 18.1}, "rev-vdW-DF2 against r²SCAN+rVV10": {"on_each_member's_sign": {"agree": 4, "disagree": 0}, "on_each_pair's_order": {"agree": 6, "disagree": 0}, "mean_difference": 0.0175, "mean_absolute_difference_as_percent_of_the_mean_size": 6.0, "mean_absolute_difference_in_changes_between_members_as_percent_of_their_mean_size": 8.1}, "RPBE against r²SCAN+rVV10": {"on_each_member's_sign": {"agree": 3, "disagree": 1}, "on_each_pair's_order": {"agree": 5, "disagree": 1}, "mean_difference": 1.67, "mean_absolute_difference_as_percent_of_the_mean_size": 191.4, "mean_absolute_difference_in_changes_between_members_as_percent_of_their_mean_size": 50.1}, "ωB97M-V on a cluster against r²SCAN+rVV10": {"on_each_member's_sign": {"agree": 3, "disagree": 0}, "on_each_pair's_order": {"agree": 3, "disagree": 0}, "mean_difference": 0.0367, "mean_absolute_difference_as_percent_of_the_mean_size": 4.6, "mean_absolute_difference_in_changes_between_members_as_percent_of_their_mean_size": 2.4}}}, {"quantity": "the adsorption energy, in eV", "methods_and_checks": [{"for": ["Si(100)-(2×1), with one H on each dimer atom"], "about": "Plane-wave PAW DFT on slabs in VASP 6.6.1, with no zero-point terms. A learned potential proposed the structures, r²SCAN+rVV10 converged them, and any other method is a single point on those. This sort of step hasn't been checked against measurements. Where 17 of our saddles' energies from the gas were set against experiments, mostly for small molecules on silicon and metals, r²SCAN+rVV10 was off by 0.38 eV on average (70% of their mean size), and too low in 16. On the same structures the error was 0.30 eV (55%) in rev-vdW-DF2, 0.28 eV (51%) in RPBE. These checks, and any counts of repeated searches, are from calculations in our DFT code, another code. On our DFT code's structures for 81 cases, VASP's barriers and energies differed from that code's by a mean 0.016 eV in r²SCAN+rVV10 (1.4% of their mean size), by 0.009 eV or less in HSE06-D3(BJ) and RPBE (under 1%), and by 0.031 eV in rev-vdW-DF2 (3%). In the 38 quickest of 64 cases that were repeated whole, r²SCAN+rVV10's values differed by a median 0.013 eV (1%). But three of those searches ended with another path or site, and had values up to fourfold, or 1.5 eV, apart. RPBE has no dispersion term, so can put a state that dispersion binds, as it does a large adsorbed molecule, far too high. The methods' agreement is therefore also counted without it. A value “on a cluster” is a hybrid's on the slab, corrected to the named method on a cluster that is cut from it, and so isn't independent of that hybrid's."}, {"for": ["hydroxylated α-Al₂O₃(0001), with 15.3 bridging OH per nm²"], "about": "Plane-wave PAW DFT on slabs in VASP 6.6.1, with no zero-point terms. A learned potential proposed the structures, r²SCAN+rVV10 converged them, and any other method is a single point on those. This sort of step missed our check against measurements. Against 4 measured apparent activation energies, of silanes with silica's OH and of water with Al–CH₃, with zero-point terms added, r²SCAN+rVV10 was off by 0.27 eV on average (31% of their mean size), and too low in 2. On the same structures the error was 0.26 eV (30%) in HSE06-D3(BJ), 0.28 eV (33%) in rev-vdW-DF2, 0.48 eV (56%) in RPBE. Of 5 differences over 0.3 eV between those cases, r²SCAN+rVV10 had the right sign in 3, and was off by 0.45 eV (55%) on average. One reference was measured in supercritical CO₂, and one is our slope through two measured rates. No barrier of a metal precursor, or on a nitride, was checked. As a rough test of energies, one molecule's ligand exchanges in r²SCAN+rVV10 released this share of a whole cycle's measured heat, which includes the film's condensation: 72% for Al₂O₃. These checks, and any counts of repeated searches, are from calculations in our DFT code, another code. On our DFT code's structures for 81 cases, VASP's barriers and energies differed from that code's by a mean 0.016 eV in r²SCAN+rVV10 (1.4% of their mean size), by 0.009 eV or less in HSE06-D3(BJ) and RPBE (under 1%), and by 0.031 eV in rev-vdW-DF2 (3%). In the 38 quickest of 64 cases that were repeated whole, r²SCAN+rVV10's values differed by a median 0.013 eV (1%). But three of those searches ended with another path or site, and had values up to fourfold, or 1.5 eV, apart. RPBE has no dispersion term, so can put a state that dispersion binds, as it does a large adsorbed molecule, far too high. The methods' agreement is therefore also counted without it."}, {"for": ["α-cristobalite SiO₂(101) with 4.9 single silanols per nm²", "β-Si₃N₄(0001) with 6.0 NH₂ and 6.0 NH per nm²"], "about": "Plane-wave PAW DFT on slabs in VASP 6.6.1, with no zero-point terms. A learned potential proposed the structures, r²SCAN+rVV10 converged them, and any other method is a single point on those. This sort of step missed our check against measurements. Against 4 measured apparent activation energies, of silanes with silica's OH and of water with Al–CH₃, with zero-point terms added, r²SCAN+rVV10 was off by 0.27 eV on average (31% of their mean size), and too low in 2. On the same structures the error was 0.26 eV (30%) in HSE06-D3(BJ), 0.28 eV (33%) in rev-vdW-DF2, 0.48 eV (56%) in RPBE. Of 5 differences over 0.3 eV between those cases, r²SCAN+rVV10 had the right sign in 3, and was off by 0.45 eV (55%) on average. One reference was measured in supercritical CO₂, and one is our slope through two measured rates. No barrier of a metal precursor, or on a nitride, was checked. As a rough test of energies, one molecule's ligand exchanges in r²SCAN+rVV10 released this share of a whole cycle's measured heat, which includes the film's condensation: 72% for Al₂O₃. These checks, and any counts of repeated searches, are from calculations in our DFT code, another code. On our DFT code's structures for 81 cases, VASP's barriers and energies differed from that code's by a mean 0.016 eV in r²SCAN+rVV10 (1.4% of their mean size), by 0.009 eV or less in HSE06-D3(BJ) and RPBE (under 1%), and by 0.031 eV in rev-vdW-DF2 (3%). In the 38 quickest of 64 cases that were repeated whole, r²SCAN+rVV10's values differed by a median 0.013 eV (1%). But three of those searches ended with another path or site, and had values up to fourfold, or 1.5 eV, apart. RPBE has no dispersion term, so can put a state that dispersion binds, as it does a large adsorbed molecule, far too high. The methods' agreement is therefore also counted without it. A value “on a cluster” is a hybrid's on the slab, corrected to the named method on a cluster that is cut from it, and so isn't independent of that hybrid's."}], "members": [{"member": "Si(100)-(2×1), with one H on each dimer atom", "note": "Its own record lists a doubt.", "r²SCAN+rVV10": -0.53, "HSE06-D3(BJ)": -0.61, "rev-vdW-DF2": -0.55, "RPBE": 0.4, "ωB97M-V on a cluster": -0.59}, {"member": "hydroxylated α-Al₂O₃(0001), with 15.3 bridging OH per nm²", "r²SCAN+rVV10": -0.82, "HSE06-D3(BJ)": -0.86, "rev-vdW-DF2": -0.69, "RPBE": 0.65}, {"member": "α-cristobalite SiO₂(101) with 4.9 single silanols per nm²", "note": "Its own record lists a doubt.", "r²SCAN+rVV10": -0.83, "HSE06-D3(BJ)": -0.81, "rev-vdW-DF2": -0.75, "RPBE": 0.37, "ωB97M-V on a cluster": -0.81}, {"member": "β-Si₃N₄(0001) with 6.0 NH₂ and 6.0 NH per nm²", "r²SCAN+rVV10": -0.8, "HSE06-D3(BJ)": -0.77, "rev-vdW-DF2": -0.7, "RPBE": 0.47, "ωB97M-V on a cluster": -0.78}], "agreement": {"margin": 0.03, "all methods but RPBE and ωB97M-V on a cluster": {"on_each_member's_sign": {"agree": 4, "disagree": 0}, "on_each_pair's_order": {"agree": 3, "disagree": 1, "too_close_to_tell": 2}}, "all methods": {"on_each_member's_sign": {"agree": 0, "disagree": 4}, "on_each_pair's_order": {"agree": 0, "disagree": 4, "too_close_to_tell": 2}}, "HSE06-D3(BJ) against r²SCAN+rVV10": {"on_each_member's_sign": {"agree": 4, "disagree": 0}, "on_each_pair's_order": {"agree": 3, "disagree": 0, "too_close_to_tell": 3}, "mean_difference": -0.0175, "mean_absolute_difference_as_percent_of_the_mean_size": 5.7, "mean_absolute_difference_in_changes_between_members_as_percent_of_their_mean_size": 42.4}, "rev-vdW-DF2 against r²SCAN+rVV10": {"on_each_member's_sign": {"agree": 4, "disagree": 0}, "on_each_pair's_order": {"agree": 3, "disagree": 0, "too_close_to_tell": 3}, "mean_difference": 0.0725, "mean_absolute_difference_as_percent_of_the_mean_size": 11.1, "mean_absolute_difference_in_changes_between_members_as_percent_of_their_mean_size": 51.1}, "RPBE against r²SCAN+rVV10": {"on_each_member's_sign": {"agree": 0, "disagree": 4}, "on_each_pair's_order": {"agree": 0, "disagree": 2, "too_close_to_tell": 4}, "mean_difference": 1.22, "mean_absolute_difference_as_percent_of_the_mean_size": 163.4, "mean_absolute_difference_in_changes_between_members_as_percent_of_their_mean_size": 183.7}, "ωB97M-V on a cluster against r²SCAN+rVV10": {"on_each_member's_sign": {"agree": 3, "disagree": 0}, "on_each_pair's_order": {"agree": 2, "disagree": 0, "too_close_to_tell": 1}, "mean_difference": -0.00667, "mean_absolute_difference_as_percent_of_the_mean_size": 4.6, "mean_absolute_difference_in_changes_between_members_as_percent_of_their_mean_size": 26.7}}}, {"quantity": "the reaction energy, in eV", "methods_and_checks": [{"for": ["Si(100)-(2×1), with one H on each dimer atom"], "about": "Plane-wave PAW DFT on slabs in VASP 6.6.1, with no zero-point terms. A learned potential proposed the structures, r²SCAN+rVV10 converged them, and any other method is a single point on those. This sort of step hasn't been checked against measurements. Where 17 of our saddles' energies from the gas were set against experiments, mostly for small molecules on silicon and metals, r²SCAN+rVV10 was off by 0.38 eV on average (70% of their mean size), and too low in 16. On the same structures the error was 0.30 eV (55%) in rev-vdW-DF2, 0.28 eV (51%) in RPBE. These checks, and any counts of repeated searches, are from calculations in our DFT code, another code. On our DFT code's structures for 81 cases, VASP's barriers and energies differed from that code's by a mean 0.016 eV in r²SCAN+rVV10 (1.4% of their mean size), by 0.009 eV or less in HSE06-D3(BJ) and RPBE (under 1%), and by 0.031 eV in rev-vdW-DF2 (3%). In the 38 quickest of 64 cases that were repeated whole, r²SCAN+rVV10's values differed by a median 0.013 eV (1%). But three of those searches ended with another path or site, and had values up to fourfold, or 1.5 eV, apart. RPBE has no dispersion term, so can put a state that dispersion binds, as it does a large adsorbed molecule, far too high. The methods' agreement is therefore also counted without it. A value “on a cluster” is a hybrid's on the slab, corrected to the named method on a cluster that is cut from it, and so isn't independent of that hybrid's."}, {"for": ["hydroxylated α-Al₂O₃(0001), with 15.3 bridging OH per nm²"], "about": "Plane-wave PAW DFT on slabs in VASP 6.6.1, with no zero-point terms. A learned potential proposed the structures, r²SCAN+rVV10 converged them, and any other method is a single point on those. This sort of step missed our check against measurements. Against 4 measured apparent activation energies, of silanes with silica's OH and of water with Al–CH₃, with zero-point terms added, r²SCAN+rVV10 was off by 0.27 eV on average (31% of their mean size), and too low in 2. On the same structures the error was 0.26 eV (30%) in HSE06-D3(BJ), 0.28 eV (33%) in rev-vdW-DF2, 0.48 eV (56%) in RPBE. Of 5 differences over 0.3 eV between those cases, r²SCAN+rVV10 had the right sign in 3, and was off by 0.45 eV (55%) on average. One reference was measured in supercritical CO₂, and one is our slope through two measured rates. No barrier of a metal precursor, or on a nitride, was checked. As a rough test of energies, one molecule's ligand exchanges in r²SCAN+rVV10 released this share of a whole cycle's measured heat, which includes the film's condensation: 72% for Al₂O₃. These checks, and any counts of repeated searches, are from calculations in our DFT code, another code. On our DFT code's structures for 81 cases, VASP's barriers and energies differed from that code's by a mean 0.016 eV in r²SCAN+rVV10 (1.4% of their mean size), by 0.009 eV or less in HSE06-D3(BJ) and RPBE (under 1%), and by 0.031 eV in rev-vdW-DF2 (3%). In the 38 quickest of 64 cases that were repeated whole, r²SCAN+rVV10's values differed by a median 0.013 eV (1%). But three of those searches ended with another path or site, and had values up to fourfold, or 1.5 eV, apart. RPBE has no dispersion term, so can put a state that dispersion binds, as it does a large adsorbed molecule, far too high. The methods' agreement is therefore also counted without it."}, {"for": ["α-cristobalite SiO₂(101) with 4.9 single silanols per nm²", "β-Si₃N₄(0001) with 6.0 NH₂ and 6.0 NH per nm²"], "about": "Plane-wave PAW DFT on slabs in VASP 6.6.1, with no zero-point terms. A learned potential proposed the structures, r²SCAN+rVV10 converged them, and any other method is a single point on those. This sort of step missed our check against measurements. Against 4 measured apparent activation energies, of silanes with silica's OH and of water with Al–CH₃, with zero-point terms added, r²SCAN+rVV10 was off by 0.27 eV on average (31% of their mean size), and too low in 2. On the same structures the error was 0.26 eV (30%) in HSE06-D3(BJ), 0.28 eV (33%) in rev-vdW-DF2, 0.48 eV (56%) in RPBE. Of 5 differences over 0.3 eV between those cases, r²SCAN+rVV10 had the right sign in 3, and was off by 0.45 eV (55%) on average. One reference was measured in supercritical CO₂, and one is our slope through two measured rates. No barrier of a metal precursor, or on a nitride, was checked. As a rough test of energies, one molecule's ligand exchanges in r²SCAN+rVV10 released this share of a whole cycle's measured heat, which includes the film's condensation: 72% for Al₂O₃. These checks, and any counts of repeated searches, are from calculations in our DFT code, another code. On our DFT code's structures for 81 cases, VASP's barriers and energies differed from that code's by a mean 0.016 eV in r²SCAN+rVV10 (1.4% of their mean size), by 0.009 eV or less in HSE06-D3(BJ) and RPBE (under 1%), and by 0.031 eV in rev-vdW-DF2 (3%). In the 38 quickest of 64 cases that were repeated whole, r²SCAN+rVV10's values differed by a median 0.013 eV (1%). But three of those searches ended with another path or site, and had values up to fourfold, or 1.5 eV, apart. RPBE has no dispersion term, so can put a state that dispersion binds, as it does a large adsorbed molecule, far too high. The methods' agreement is therefore also counted without it. A value “on a cluster” is a hybrid's on the slab, corrected to the named method on a cluster that is cut from it, and so isn't independent of that hybrid's."}], "members": [{"member": "Si(100)-(2×1), with one H on each dimer atom", "note": "Its own record lists a doubt.", "r²SCAN+rVV10": 0.54, "HSE06-D3(BJ)": 0.38, "rev-vdW-DF2": 0.49, "RPBE": 1.03, "ωB97M-V on a cluster": 0.54}, {"member": "hydroxylated α-Al₂O₃(0001), with 15.3 bridging OH per nm²", "r²SCAN+rVV10": 0.13, "HSE06-D3(BJ)": 0.06, "rev-vdW-DF2": 0.15, "RPBE": 1.01}, {"member": "α-cristobalite SiO₂(101) with 4.9 single silanols per nm²", "note": "Its own record lists a doubt.", "r²SCAN+rVV10": -0.75, "HSE06-D3(BJ)": -0.77, "rev-vdW-DF2": -0.64, "RPBE": -0.09}, {"member": "β-Si₃N₄(0001) with 6.0 NH₂ and 6.0 NH per nm²", "r²SCAN+rVV10": -0.05, "HSE06-D3(BJ)": -0.12, "rev-vdW-DF2": 0.03, "RPBE": 0.68, "ωB97M-V on a cluster": -0.09}], "agreement": {"margin": 0.03, "all methods but RPBE and ωB97M-V on a cluster": {"on_each_member's_sign": {"agree": 3, "disagree": 0, "too_close_to_tell": 1}, "on_each_pair's_order": {"agree": 6, "disagree": 0}}, "all methods": {"on_each_member's_sign": {"agree": 3, "disagree": 1}, "on_each_pair's_order": {"agree": 5, "disagree": 0, "too_close_to_tell": 1}}, "HSE06-D3(BJ) against r²SCAN+rVV10": {"on_each_member's_sign": {"agree": 4, "disagree": 0}, "on_each_pair's_order": {"agree": 6, "disagree": 0}, "mean_difference": -0.08, "mean_absolute_difference_as_percent_of_the_mean_size": 21.8, "mean_absolute_difference_in_changes_between_members_as_percent_of_their_mean_size": 10.4}, "rev-vdW-DF2 against r²SCAN+rVV10": {"on_each_member's_sign": {"agree": 3, "disagree": 0, "too_close_to_tell": 1}, "on_each_pair's_order": {"agree": 6, "disagree": 0}, "mean_difference": 0.04, "mean_absolute_difference_as_percent_of_the_mean_size": 17.7, "mean_absolute_difference_in_changes_between_members_as_percent_of_their_mean_size": 13.3}, "RPBE against r²SCAN+rVV10": {"on_each_member's_sign": {"agree": 3, "disagree": 1}, "on_each_pair's_order": {"agree": 5, "disagree": 0, "too_close_to_tell": 1}, "mean_difference": 0.69, "mean_absolute_difference_as_percent_of_the_mean_size": 187.8, "mean_absolute_difference_in_changes_between_members_as_percent_of_their_mean_size": 30.6}, "ωB97M-V on a cluster against r²SCAN+rVV10": {"on_each_member's_sign": {"agree": 2, "disagree": 0}, "on_each_pair's_order": {"agree": 1, "disagree": 0}, "mean_difference": -0.02, "mean_absolute_difference_as_percent_of_the_mean_size": 6.8, "mean_absolute_difference_in_changes_between_members_as_percent_of_their_mean_size": 6.8}}}]}